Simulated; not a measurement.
{"formula": "MgZn3S4", "space_group": "I-42m", "property": "point defect", "of": {"defect": "N on S's site"}, "method": {"name": "r²SCAN supercell at one k-point, searched from several starting structures in PBEsol, corrected for its size, and set against HSE06's band edges", "program": "VASP 6.6.1, with our DFT code for the band edges and the permittivity, and pydefect 0.10.1 for the correction", "known_error": "Twenty-four acceptors' levels were 0.26 eV from measured ones on average, and mostly too deep, and localised holes were up to 0.8 eV too deep; formation energies were 0.5 eV off for Schottky and Frenkel pairs, nearly all in halides, and a like calculation of neutral oxygen vacancies was 0.8 eV off."}, "notes": ["Charges from +3 to −1 were calculated, in a supercell of 48 atoms whose images lie 10.2 Å apart. There, at one mean-value k-point, away from Γ, VASP relaxed 17 defect structures with PBEsol, and then, with r²SCAN, the best at each charge that the defect held. A relaxation stops, often at its first step in the second functional, once it is predicted to gain under 4 meV more in the first or 8 meV in the second, and that gain is counted. One that runs out of steps may have up to 50 meV left. The size correction (after Kumagai and Oba) uses a static permittivity of 7.9 to 8.0 by axis.", "The remaining notes are on the crystal's structure and ground state.", "The gap in r²SCAN is typically 20 to 30% too narrow, by our tests."], "caution": "Some of these results are doubtful; see the notes after them.", "structure": {"cell": {"a": 5.459, "c": 10.907}, "sites": [["Mg", "2a", 0, 0, 0], ["Zn", "2b", 0, 0, 0.5], ["Zn", "4d", 0, 0.5, 0.25], ["S", "8i", 0.2423, 0.2423, 0.3718]], "relaxed_in": "r²SCAN", "starting_structure": "a calculated one from the Alexandria database"}, "values": {"host_band_gap_eV": 3.62, "stable_charges": [0, -1], "further_charges_may_be_stable": true, "transition_levels": [{"charges": "0/-1", "above_valence_band_eV": 0.77, "below_conduction_band_eV": 2.85, "kind": "hole localised at the defect"}], "formation_energy_with_fermi_level_at_valence_band_top_eV": {"+2": 2.81, "+1": 2.99, "0": 2.68, "-1": 3.45}, "formation_energy_with_fermi_level_in_mid_gap_eV": 1.64, "growth_for_these_energies": {"favours_the_defect": "most", "chemical_potentials_from_elements_at_0_K_eV": {"N": -1.03, "S": -1.96}, "in_equilibrium_with": ["the phases into which the crystal would decompose, in its place", "N₂ gas at 1000 K and 1 bar", "elemental Zn", "solid ZnS from the Materials Project"]}, "unpaired_electrons": {"0": 1, "-1": 0}, "capture_of_a_carrier": {"charge_before": 0, "captures": "electron", "zero_phonon_line_eV": 2.85, "relaxation_energy_eV": 0.52, "mean_phonon_energy_meV": 40, "huang_rhys_factor": 13.0, "classical_barrier_to_nonradiative_capture_eV": 2.59, "emission_peak_if_radiative_eV": 2.32, "emission_width_at_300_K_eV": 0.42}}, "ground_state": {"method": "r²SCAN", "program": "our DFT code", "energy_above_hull_meV_per_atom": 17, "magnetic_order": "none"}, "notes_on_the_results": {"notes": ["Aligned by the mean electrostatic potential, HSE06's valence-band top lies 0.46 eV below r²SCAN's, and its conduction-band bottom 0.15 eV above r²SCAN's, whose gap is 3.00 eV with the supercell's settings. Unless it is said below, a deep level stays put while those edges move, so its depth changes by that edge's shift.", "At the level (0/−1) the hole is localised on a single N (one with 1 Mg and 3 Zn neighbours). Its energy is taken from the orbital that it empties, in the distorted cell with that orbital filled, since r²SCAN would spread it out, and moves with the valence-band top from r²SCAN to HSE06. It isn't known whether the defect can turn positive, since no starting structure put a second hole into the first one's distortion.", "At a charge of −1, it has 3 Zn at 1.96 Å and 1 Mg at 2.03 Å, where S had 3 Zn at 2.34 Å and 1 Mg at 2.43 Å. At a charge of 0 the defect has the localised hole. 55% of its orbital is on one N. The N's 3 bonds to Zn, of 1.96 Å, lengthen by 0.05 Å, and its bond to Mg, of 2.03 Å, lengthens by 0.21 Å.", "At a charge of +1 it or the atoms near it can rearrange, but the best such structure that was found misses being stable by 0.31 eV where it comes nearest: it has 1 S at 1.84 Å and 3 Zn at 2.02 to 2.06 Å, where S had 3 Zn at 2.34 Å and 1 Mg at 2.43 Å (of which 1 Mg is now 3.93 Å away), and lies 1.1 Å off the site, and one S atom has moved 1.0 Å towards the defect's site.", "These energies put the crystal 17 meV per atom above its competing phases of other formulas, which is within the functional's error, so it is taken as level with them, which narrows the chemical potentials' range or fixes them.", "At a charge of 0 the defect can capture an electron from the conduction-band bottom, which frees 2.85 eV. The atoms then move, by 1.8 amu^½ Å in mass-weighted distance, and give 0.52 eV to phonons, so the emission peaks at 2.32 eV. Of that relaxation, 0.16 eV is the correction for the cell's size, mostly for the ions' polarisation beyond it. The motion and its forces are only those within the cell. By the forces that set off that motion, the phonons' mean energy is 40 meV, and so the Huang–Rhys factor is 13. That makes the band 0.34 eV wide at half its height in the cold, and 0.42 eV at 300 K. The two states' parabolas cross 2.6 eV up, which is the classical barrier to capture without light. Any error in HSE06's gap passes into these energies. Stiff modes rule the phonons' mean energy, so the Huang–Rhys factor is a lower bound. In our tests in GaN, this method's emission peaks were 0.15 to 0.9 eV too low.", "N₂ is taken as no richer than at 1000 K and 1 bar, and all else is at 0 K. With the Fermi level less than 0.17 eV below the conduction-band bottom its energy is below zero, so it would form until it had pushed the Fermi level back.", "Only the nearest neighbours are listed, so longer bonds may be left out. HSE06 often makes so wide a gap too narrow, by a few tenths of an eV or, in the widest, by over 2 eV, so levels may lie further from one edge or both than is given, and one just inside the true gap may be missed. The edges' error also passes into the formation energies of charged states, and of those with a shallow or localised carrier."]}, "run_times": {"this_property": ["Our DFT code, r²SCAN single point (8 atoms, 75 k-points): 7 s on 4 vCPUs (AMD EPYC).", "Our DFT code, HSE06 single point (8 atoms, 75 k-points): 20 s on 16 vCPUs (AMD EPYC).", "Our DFT code, r²SCAN single point with band energies (8 atoms, 147 k-points, bands at 4 k-points): 10 s on 4 vCPUs (AMD EPYC).", "Our DFT code, r²SCAN DFPT Γ-point phonons, permittivity and Born charges with their ground state (8 atoms, 5×5×5 k-mesh, further k-points of its own for the field's response): 21 s on 16 vCPUs (AMD EPYC).", "pydefect, finite-size charge corrections, 21 runs: 2 to 4 s each on 4 vCPUs (Intel Xeon), summing to 50 s.", "Its runs, timed or not, include those on the perfect crystal, and any on an element, but not those behind its hull of competing phases."]}}